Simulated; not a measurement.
{"formula": "FePdO4", "space_group": "I4_1md", "property": "optical response and colour of a metal", "method": {"name": "r²SCAN+U (U = 2.5 eV on Fe)", "program": "dft", "known_error": "In our tests on 21 metals, its reflectance near 633 nm missed the measured one by 4 percentage points in the median, but by 19 to 28 in copper, TiN and AuAl₂, and in an earlier test by 38 in VN."}, "notes": ["The spectrum is that of independent particles, without local fields or spin–orbit coupling. The free electrons' damping isn't calculated, but taken as 0.1 eV. The transitions between bands are smeared by 0.1 eV, and their lifetimes, which would smooth peaks and dips, are left out.", "A reflectance is a flat surface's at normal incidence, and the colour is that of its mirror reflection in daylight. They and ε are means over polarisations. The film is free-standing and has that mean ε, and the sunlight is AM1.5G. The sphere is far smaller than the wavelength, and a value for a range is a mean over photon energy.", "These are the figures of the magnetic order that is given, and can change much with that order. The plasma energy and colour can be far off if the moments are false.", "The remaining notes are on the crystal's structure and ground state.", "r²SCAN+U can choose the wrong magnetic order, or give one to a crystal that really has none."], "caution": "Some of these results are doubtful; see the notes after them.", "values": {"unscreened_plasma_energy_of_free_electrons_eV": null, "polarisation_of_plasmon_and_onset": "none, as they are those of the mean ε", "lowest_plasmon_eV": null, "interband_onset_eV": null, "reflectance_percent": {"450 nm": 38, "550 nm": 36, "633 nm": 36, "650 nm": 36}, "permittivity_at_633_nm": {"ε1": 7.4, "ε2": 10}, "interband_ε2": {"0.5 eV": 39, "0.75 eV": 30, "1 eV": 15, "1.25 eV": 10, "1.5 eV": 7.9, "2 eV": 10, "3 eV": 10, "5 eV": 8.0}, "colour_CIELAB": {"L*": 66, "a*": 1, "b*": -2, "C*": 2}, "sunlight_absorbed_by_an_opaque_piece_percent": 60, "daylight_through_a_10_nm_film_percent": 40, "width_of_hyperbolic_range_eV": 0.0, "absorption_of_a_small_sphere_in_water_um2_per_um3": {"400 to 700 nm": 14, "700 to 1350 nm": 8.6}, "mean_interband_ε2_from_800_to_2500_nm": 20}, "structure": {"cell": {"a": 6.378, "c": 6.06}, "sites": [["Fe", "4a", 0, 0, 0], ["Pd", "4a", 0, 0, 0.4964], ["O", "8b", 0, 0.1914, 0.7552], ["O", "8b", 0, 0.1921, 0.2384]], "relaxed_in": "r²SCAN+U (U = 2.5 eV on Fe)", "starting_structure": "a calculated one from the Alexandria database"}, "ground_state": {"method": "r²SCAN+U", "program": "dft", "energy_above_hull_meV_per_atom": 95, "magnetic_order": "ferromagnetic"}, "notes_on_the_results": {"notes": ["In this method it is a semimetal, whose few free carriers depend on how the Fermi level is smeared. Their plasma energy comes out about 1.3 eV (1.4 across c and 0.9 along c), which is too rough to count as a value, and the plasmon gets none either.", "Up to 8 eV, the mean ε₂ of the transitions between bands has local peaks of 43 at 0.6 eV, 11 at 2.7 eV and 11 at 4.5 eV. It is already over 1 at 0.3 eV, the lowest energy that is looked at, so no onset is given.", "At 633 nm, depending on the polarisation, it reflects 33% across c and 42% along c, a contrast of 8 points by the unrounded values.", "Between 0.5 and 5 eV, a small sphere of it in water absorbs with its most prominent peak at 1.22 eV, where its cross-section for each volume is 10 μm² per μm³ and ε is −0.18 + 8.6i for the polarisation that absorbs most. By 5 eV that cross-section has risen further, to 69. The sphere's plasmon needs ε₁ near −3.5 and a small ε₂.", "From 0.66 eV to 1.22 eV, ε₁ is negative for one polarisation and positive for another, and that is the widest of several such stretches. But to count as hyperbolic it has to be larger in size than ε₂ in both, and no such range is 0.05 eV wide. Within that stretch it comes nearest at 0.84 eV, where ε is −9.8 + 24i across c and 11 + 17i along c.", "The remaining notes are on the crystal's structure and ground state.", "The crystal comes out as a metal with its U, which suits insulators: a U favours moments, and an order of charges or orbitals that would open a gap can be missed."]}, "run_times": {"this_property": ["r²SCAN+U single point with independent-particle optics (12 atoms, 768 k-points, 62 empty bands, spin-polarised): 16 min on 16 vCPUs (AMD EPYC)."]}}